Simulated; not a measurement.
{"formula": "TiPdGe", "space_group": "P6_3mc", "property": "Bader charges", "method": {"name": "r²SCAN, with Bader's analysis of the density", "program": "our DFT code", "known_error": "In our tests on over 100 crystals, our DFT code's and VASP's mean charges of an element differed by 0.01 e in the median, and by about 0.3 e at most, in perchlorates, where our DFT code's match a calculation with all the electrons."}, "notes": ["A Bader charge is not an oxidation state: in a salt it's usually smaller, and in an alloy it also counts how the atoms share the space.", "Our own script averages the atoms' charges, and gives any maximum of the density on a bond between two like atoms of a non-metal or metalloid to those atoms.", "Electrons between the atoms, as in an electride, count as an atom's unless the density has a maximum there."], "caution": "The crystal's structure or ground state is in some doubt; see the notes after the results.", "values": {"mean_charges_e": {"Ti": 1.43, "Pd": -1.04, "Ge": -0.39}, "mean_basin_volumes_Å3": {"Ti": 10.8, "Pd": 19.5, "Ge": 17.4}}, "structure": {"cell": {"a": 4.202, "c": 6.245}, "sites": [["Ti", "2a", 0, 0, 0], ["Pd", "2b", "1/3", "2/3", 0.1868], ["Ge", "2b", "1/3", "2/3", 0.7795]], "relaxed_in": "r²SCAN", "starting_structure": "a calculated one from the Open Quantum Materials Database"}, "ground_state": {"method": "r²SCAN", "program": "our DFT code", "energy_above_hull_meV_per_atom": 76, "magnetic_order": "antiferromagnetic"}, "notes_on_the_results": {"notes": ["The remaining notes are on the crystal's structure and ground state.", "The crystal lies 76 meV per atom above another structure of this formula, one from the Materials Project in space group Pnma.", "Only some starts reach its moments, and DFT often gives such a metal moments that the real one lacks, so this one's may not be real."]}, "run_times": {"this_property": ["Our DFT code, r²SCAN single point with Bader charges (12 atoms, 576 k-points, spin-polarised): 78 s on 16 vCPUs (Intel Xeon)."]}}